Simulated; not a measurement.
{"material": "amorphous Ge₇Se₆₈S₂₅", "nominal_atomic_percent": {"Ge": 7.0, "S": 25.0, "Se": 68.0}, "how_its_cells_were_made": "A learned potential (a NEP) cooled 6 melts of about 100 atoms (starting temperature 1200 K) at 0.7 K/ps, under 0.3 GPa, and another, PET-MAD, annealed them. VASP, in r²SCAN+rVV10 without spin, then relaxed each glass's atoms and volume at 0 K. The melts were cooled under a load, which was chosen to bring six trial glasses near their measured densities. So fast a quench leaves more disorder than a real glass has, and the composition may really crystallise or unmix.", "cell": "Number 1 of 6. One cell's values scatter about the glass's.", "atoms_in_the_cell": {"Ge": 7, "S": 25, "Se": 68}, "structure": {"method": "A learned potential's quench, last relaxed in r²SCAN+rVV10 by our DFT code.", "cubic_cell_side_angstrom": 14.384, "positions_angstrom": {"Ge": [[5.58, 8.53, 11.54], [4.45, 11.27, 9.73], [5.78, 5.72, 9.63], [5.12, 13.6, 12.19], [8.9, 3.4, 4.43], [7.05, 3.43, 1.62], [11.7, 11.22, 9.0]], "S": [[9.1, 6.46, 6.15], [8.49, 9.53, 6.51], [1.88, 11.08, 1.21], [2.44, 2.84, 5.23], [14.28, 0.01, 14.34], [6.11, 11.88, 11.14], [2.84, 12.82, 9.77], [7.77, 12.24, 2.44], [3.83, 4.98, 8.73], [8.55, 3.51, 14.28], [13.84, 3.6, 0.01], [11.5, 5.11, 12.0], [13.15, 5.08, 2.97], [12.68, 12.58, 4.92], [6.47, 7.6, 8.55], [8.44, 12.52, 8.31], [8.86, 1.56, 13.76], [5.16, 4.1, 0.61], [0.24, 5.93, 4.06], [8.2, 0.14, 8.66], [7.47, 1.67, 4.68], [7.32, 8.68, 10.09], [5.32, 0.04, 7.27], [7.23, 4.01, 9.56], [10.54, 2.99, 3.0]], "Se": [[9.88, 6.69, 11.78], [7.63, 5.02, 3.27], [8.3, 0.62, 10.83], [5.73, 7.84, 0.64], [3.42, 6.05, 6.86], [12.44, 9.14, 1.26], [3.87, 11.13, 2.33], [13.77, 12.27, 13.83], [10.57, 1.33, 6.24], [10.89, 0.97, 0.15], [0.02, 8.72, 11.89], [5.22, 5.41, 5.34], [9.79, 4.37, 6.41], [0.88, 7.77, 8.48], [13.93, 13.0, 6.7], [0.25, 6.84, 10.55], [2.18, 8.99, 12.91], [3.57, 9.21, 3.57], [4.74, 2.1, 7.91], [5.74, 9.71, 13.6], [11.6, 12.59, 10.95], [6.71, 11.84, 4.29], [1.59, 0.09, 1.37], [13.88, 11.06, 8.04], [7.17, 9.56, 4.76], [2.77, 13.44, 11.89], [10.93, 8.98, 9.2], [3.64, 3.99, 2.22], [13.49, 9.39, 3.36], [6.09, 1.23, 11.34], [4.04, 6.0, 3.41], [14.07, 11.68, 3.42], [14.06, 3.19, 2.21], [4.07, 9.1, 7.03], [3.74, 13.92, 5.73], [0.36, 1.34, 9.86], [1.51, 8.96, 0.8], [7.88, 6.99, 0.17], [10.71, 13.2, 1.07], [0.72, 1.81, 6.02], [2.51, 5.26, 13.05], [10.75, 7.37, 4.93], [2.44, 3.15, 12.17], [3.76, 1.27, 4.21], [10.96, 3.51, 10.67], [14.14, 5.29, 6.15], [0.24, 5.55, 13.93], [12.24, 1.69, 7.92], [6.78, 3.28, 7.53], [10.44, 12.4, 7.34], [10.6, 9.6, 5.87], [9.19, 7.51, 2.05], [1.69, 0.78, 7.99], [12.26, 3.9, 8.65], [5.54, 6.18, 11.94], [2.38, 9.71, 5.56], [10.86, 8.76, 11.62], [3.63, 9.11, 10.31], [13.9, 12.28, 11.52], [11.72, 1.48, 4.17], [5.24, 11.13, 7.5], [13.39, 7.28, 7.13], [7.05, 1.23, 2.53], [3.58, 0.88, 0.37], [0.78, 3.54, 10.41], [10.17, 9.62, 1.57], [9.72, 13.17, 3.17], [5.22, 13.56, 0.21]]}}, "density": {"method": "The volume that VASP's r²SCAN+rVV10 gave after the learned potential's quench.", "known_error": "It was about 4% under the measured density in 32 chalcogenide glasses and films.", "g_per_cm3": 3.73}, "thermal_conductivity": {"method": "Calculated by the harmonic theory of Allen and Feldman, in r²SCAN+rVV10 without spin, by our plane-wave PAW DFT code. That relaxed the cell's atoms again at its volume, to 0.003 eV/Å, and found its force constants by perturbation theory, at 300 eV and Γ. They were interpolated to 4×4×4 wavevectors, with the long-ranged forces of the Born charges. A mode's diffusivity sums its couplings to the others by the heat flux, and we gave that sum's delta function a Gaussian's standard deviation of 0.4 meV, which is four spacings of the lower half of the modes. The modes have Bose–Einstein statistics, and the structure is frozen at every temperature. Anharmonicity, the long free paths of sound waves, any electrons' heat and a film's interfaces are left out.", "known_error": "It usually reads low, and it failed its check on changes. For about 35 chalcogenide glasses and films at room temperature, it gave a median of about 0.75 of the measured value, and 0.6 to 1.15 for eight in ten. Most bulk selenides read about 0.7, as did Ge₂Sb₂Te₅, the best-measured film, while one laboratory's films and two Te-rich glasses mostly read high. It followed the changes among bulk Ge–Ga–Se glasses, but among like tellurides it did worse than assuming none. Other temperatures are unchecked, and many such glasses soften or crystallise below 600 K.", "at_300_k_w_per_m_k": 0.137, "along_x_y_and_z_at_300_k_w_per_m_k": [0.117, 0.132, 0.162], "by_temperature_w_per_m_k": {"100 K": 0.127, "150 K": 0.133, "200 K": 0.135, "250 K": 0.136, "300 K": 0.137, "400 K": 0.138, "500 K": 0.138, "600 K": 0.138}}, "dielectric_response": {"method": "Perturbation theory in r²SCAN+rVV10 by our DFT code, on one shifted k-point, with the ions' part from the harmonic modes at Γ. One soft mode can dominate that part in a cell.", "known_error": "These weren't checked against measurements, and defect levels in a quenched cell's gap can inflate them. In 99 chalcogenide cells the electronic constant was a median 6% above that of a method in VASP, and the static one 9%.", "electronic_dielectric_constant": 6.53, "static_dielectric_constant": 8.03, "mean_born_charges_e": {"Ge": 2.28, "S": -0.49, "Se": -0.05}}, "run_times": ["r²SCAN+rVV10 relaxation, perturbation theory with a field and Allen–Feldman sums in our DFT code (100 atoms): 1,054 s on 16 vCPUs (AMD EPYC)."]}